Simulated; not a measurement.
{"series": "Loss of an alkene from NiPr2 in In(NiPr2)Z2, in the gas", "what_changes": "the ligand Z, which stays", "about": "These values are gathered from the members' own records, and the series may have further members that aren't given here. A pair of members is compared in the methods that have both. The methods disagree on it if two put it in opposite orders, each by more than any stated margin, and it's otherwise too close to tell if one is within that margin. Signs are counted likewise. A percentage is null where the mean size is within the margin. Agreement between methods doesn't show that they're right.", "quantities": [{"quantity": "the reaction's enthalpy at 298 K, in kJ/mol", "methods_and_checks": ["Single points, in Gaussian bases, on PBE0-D3(BJ) structures, with shared vibrational and spin–orbit terms. CCSD(T) is in a triple-zeta basis, with MP2's correction to quadruple zeta. A member may never have been made. The check that follows covers only the members that are marked as within it. On 16 measured enthalpies of reductive elimination (of H2, CH4, SiH4 or a halogen, mostly from groups 13 and 14), ωB97M-V is off by a mean of 11 kJ/mol (3.7%), and passes the marks that were set beforehand."], "members": [{"member": "InH2(NiPr2) (Z = H)", "ωB97M-V": 64.3, "PBE0-D3(BJ)": 72.6, "r²SCAN-D4": 64.8, "ωB97M(2)": 67.7, "CCSD(T)": 65.1}, {"member": "InMe2(NiPr2) (Z = Me)", "ωB97M-V": 66.0, "PBE0-D3(BJ)": 73.5, "r²SCAN-D4": 65.7, "ωB97M(2)": 68.8, "CCSD(T)": 66.2}, {"member": "InCl2(NiPr2) (Z = Cl)", "ωB97M-V": 71.2, "PBE0-D3(BJ)": 79.0, "r²SCAN-D4": 70.7, "ωB97M(2)": 74.4, "CCSD(T)": 70.6}, {"member": "In(NiPr2)3 (Z = NiPr2, diisopropylamido)", "ωB97M-V": 59.4, "PBE0-D3(BJ)": 65.2, "r²SCAN-D4": 55.9, "ωB97M(2)": 58.7}], "agreement": {"margin": 4.0, "all methods": {"on_each_member's_sign": {"agree": 4, "disagree": 0}, "on_each_pair's_order": {"agree": 5, "disagree": 0, "too_close_to_tell": 1}}, "PBE0-D3(BJ) against ωB97M-V": {"on_each_member's_sign": {"agree": 4, "disagree": 0}, "on_each_pair's_order": {"agree": 5, "disagree": 0, "too_close_to_tell": 1}, "mean_difference": 7.35, "mean_absolute_difference_as_percent_of_the_mean_size": 11.3, "mean_absolute_difference_in_changes_between_members_as_percent_of_their_mean_size": 21.0}, "r²SCAN-D4 against ωB97M-V": {"on_each_member's_sign": {"agree": 4, "disagree": 0}, "on_each_pair's_order": {"agree": 5, "disagree": 0, "too_close_to_tell": 1}, "mean_difference": -0.95, "mean_absolute_difference_as_percent_of_the_mean_size": 1.8, "mean_absolute_difference_in_changes_between_members_as_percent_of_their_mean_size": 32.9}, "ωB97M(2) against ωB97M-V": {"on_each_member's_sign": {"agree": 4, "disagree": 0}, "on_each_pair's_order": {"agree": 5, "disagree": 0, "too_close_to_tell": 1}, "mean_difference": 2.18, "mean_absolute_difference_as_percent_of_the_mean_size": 3.9, "mean_absolute_difference_in_changes_between_members_as_percent_of_their_mean_size": 34.2}, "CCSD(T) against ωB97M-V": {"on_each_member's_sign": {"agree": 3, "disagree": 0}, "on_each_pair's_order": {"agree": 2, "disagree": 0, "too_close_to_tell": 1}, "mean_difference": 0.133, "mean_absolute_difference_as_percent_of_the_mean_size": 0.8, "mean_absolute_difference_in_changes_between_members_as_percent_of_their_mean_size": 20.3}}}, {"quantity": "the saddle point's enthalpy over the separate reactants at 298 K, in kJ/mol", "methods_and_checks": ["Single points, in Gaussian bases, on PBE0-D3(BJ) structures, with shared vibrational and spin–orbit terms. CCSD(T) is in a triple-zeta basis, with MP2's correction to quadruple zeta. A member may never have been made. The check that follows covers only the members that are marked as within it. A check on 9 measured activation energies (of β-hydride elimination from alkyls of B, Al and Ga, and of the decay of SiH4, Si2H6 and GeH4) missed its marks, as only 5 gave a saddle in PBE0. With ωB97M-V added for such saddles, 9 of the same cases give one, and ωB97M-V is off by a mean of 10 kJ/mol (6.3%), and most on Si2H6, whose saddle lies under its products. Its changes between like molecules are 83% off, and too few are clear for a verdict."], "members": [{"member": "InH2(NiPr2) (Z = H)", "ωB97M-V": 263.1, "PBE0-D3(BJ)": 253.4, "r²SCAN-D4": 246.7, "ωB97M(2)": 267.1, "CCSD(T)": 264.8}, {"member": "InMe2(NiPr2) (Z = Me)", "ωB97M-V": 269.6, "PBE0-D3(BJ)": 260.0, "r²SCAN-D4": 254.5, "ωB97M(2)": 273.4, "CCSD(T)": 270.9}, {"member": "InCl2(NiPr2) (Z = Cl)", "ωB97M-V": 274.5, "PBE0-D3(BJ)": 249.1, "r²SCAN-D4": 231.2, "ωB97M(2)": 271.7, "CCSD(T)": 264.2}, {"member": "In(NiPr2)3 (Z = NiPr2, diisopropylamido)", "ωB97M-V": 246.3, "PBE0-D3(BJ)": 235.8, "r²SCAN-D4": 229.2, "ωB97M(2)": 245.9}], "agreement": {"margin": 4.0, "all methods": {"on_each_member's_sign": {"agree": 4, "disagree": 0}, "on_each_pair's_order": {"agree": 3, "disagree": 2, "too_close_to_tell": 1}}, "PBE0-D3(BJ) against ωB97M-V": {"on_each_member's_sign": {"agree": 4, "disagree": 0}, "on_each_pair's_order": {"agree": 4, "disagree": 2}, "mean_difference": -13.8, "mean_absolute_difference_as_percent_of_the_mean_size": 5.2, "mean_absolute_difference_in_changes_between_members_as_percent_of_their_mean_size": 52.9}, "r²SCAN-D4 against ωB97M-V": {"on_each_member's_sign": {"agree": 4, "disagree": 0}, "on_each_pair's_order": {"agree": 3, "disagree": 2, "too_close_to_tell": 1}, "mean_difference": -23.0, "mean_absolute_difference_as_percent_of_the_mean_size": 8.7, "mean_absolute_difference_in_changes_between_members_as_percent_of_their_mean_size": 93.6}, "ωB97M(2) against ωB97M-V": {"on_each_member's_sign": {"agree": 4, "disagree": 0}, "on_each_pair's_order": {"agree": 5, "disagree": 0, "too_close_to_tell": 1}, "mean_difference": 1.15, "mean_absolute_difference_as_percent_of_the_mean_size": 1.0, "mean_absolute_difference_in_changes_between_members_as_percent_of_their_mean_size": 27.0}, "CCSD(T) against ωB97M-V": {"on_each_member's_sign": {"agree": 3, "disagree": 0}, "on_each_pair's_order": {"agree": 1, "disagree": 1, "too_close_to_tell": 1}, "mean_difference": -2.43, "mean_absolute_difference_as_percent_of_the_mean_size": 1.6, "mean_absolute_difference_in_changes_between_members_as_percent_of_their_mean_size": 105.3}}}]}